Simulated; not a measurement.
{"film": "hydrogenated amorphous silicon carbonitride (SiCN:H) with 21% H", "guest": "Sc", "charge": "+1", "method": "Plane-wave PAW DFT in our DFT code, at Γ, in fixed periodic cells with one added atom of the guest. Many starts were proposed by a learned potential, and r²SCAN found every structure here, with a cutoff of 330 eV, coarse grids and a held total spin. Energies are single points at those structures, with a free spin and the program's search for lower electronic states, in r²SCAN, r²SCAN+rVV10 and PBEsol at 570 eV, and in HSE06 and DD-PBE0 at 510 eV. (The cutoffs are smooth, and the program's warnings quote their upper ends, 10% higher.) Another method may prefer another site, spin or path than r²SCAN's. DD-PBE0 is PBE0 with 1/ε∞ of exact exchange, here 0.23. A full shell with a wide gap was tested for a magnetic state only in r²SCAN. There is no spin–orbit coupling, and no thermal or zero-point term. A cell's highest filled and lowest empty Kohn–Sham levels are given where they lie at the guest, shifted for its images, which can put them outside the gap.", "cells": "The film is modelled by 5 periodic cells, with no surface, which were chosen from 12 for a low energy and a wide gap. Each was built from chosen groups, with no dangling bond, by Wooten, Winer and Weaire's bond switching on our own rough springs, at a chosen 2.35 g/cm³, so its chemistry is assumed, and a deposited film has more defects. The learned potential PET-MAD-S 1.6 then relaxed each, with or without a brief anneal, and kept whichever of 60 or more local disturbances lowered it, and r²SCAN+rVV10 relaxed it to zero stress. This record uses 2 of them. Once relaxed, the first has one twofold N.", "check_against_measurements": "This film and charge haven't been checked. In the method's main check, which it missed, singly charged ions' barriers in SiO₂ and As₂Se₃ were about a quarter too low. Six looser comparisons were from 56% too low to 31% too high, and four disputed or doubtful measurements were missed by factors of 2 to 9.", "known_errors": "Cells' barriers scatter by a median 21% of their mean. A missed chain leaves a barrier too high, and a missed site too low. Searched twice as hard from another seed, 11 barriers under 2.8 eV moved by a mean of 7% (37% at worst). Higher ones are usually too high: 11 moved by a mean of 12% (39% at worst), mostly downwards. The RPA, at r²SCAN's structures, differed from 113 full shells' barriers by a mean of 4%, and VASP's r²SCAN from 14 barriers by 1%. In cells four times as large, 9 barriers at charge +1 moved by a mean of 1.4%, and 3 other saddles weren't found again. Real films have rarer and deeper traps, and other defects, than a few small cells do.", "film_alone": {"atoms_in_a_cell": {"Si": 46, "N": 32, "C": 26, "H": 28}, "density_g_per_cm3": 2.51, "r²SCAN_permittivity_at_Γ_as_a_median_of_three_cells": {"static": 7.48, "optical": 4.29}, "gap_at_Γ_eV": {"r²SCAN": 3.16, "r²SCAN+rVV10": 3.14, "PBEsol": 2.68, "HSE06": 3.91, "DD-PBE0": 4.5}, "flaws_summed_over_these_cells": {"N with 2 bonds": 1, "C with 5 bonds": 1, "Si with 5 bonds": 1, "N with 4 bonds": 1}}, "definitions": "A cell's barrier is the highest top on the lowest chain of hops found that takes the guest from its lowest site to a site at least 10 Å away, and counts from the lowest site. The search, in r²SCAN, pulled the guest from the low sites in many directions, ran elastic bands between some of them, converged the saddles that mattered, and relaxed to both sides of each. The other methods were run only at the first site and r²SCAN's one or two highest tops, so they can miss their own highest. It's that atom's own barrier, with no field and no other defect. The charge is the whole cell's, and the barrier has no correction for its images. The film's strain energy is that of its atoms as they stand, with the guest taken away, over the untouched film. Its lasting change compares the last site with the first, each emptied and relaxed. Two of the film's atoms count as bonded up to 0.33 Å over their covalent radii's sum, unless both are Si, Ge, B or P and they share two or more N, O or C neighbours. A bond is listed as broken or made only if their distance also changes by over 0.5 Å, and a metal's contacts with metals, Si or Ge aren't listed.", "this_charge's_mean_energy_over_the_stablest_at_mid-gap_eV": {"r²SCAN": 0.0, "HSE06": 0.0}, "mean_barrier_eV": {"r²SCAN": 4.61, "r²SCAN+rVV10": 4.6, "PBEsol": 4.32, "HSE06": 4.63, "DD-PBE0": 4.62}, "methods_spread_percent_of_r²SCAN's": 7, "methods_agree_on_the_cells'_order": true, "rates": {"about": "log₁₀ of the rate a second of such a move, from each method's mean barrier, with an assumed prefactor of 10¹³ a second, no field, and the film and the charge unchanged. An error of 0.2 eV is 1.5 powers of ten at 400 °C.", "100 °C": {"r²SCAN": -49.3, "r²SCAN+rVV10": -49.1, "PBEsol": -45.3, "HSE06": -49.5, "DD-PBE0": -49.4, "r²SCAN's_slowest_and_fastest_cells": [-52.2, -46.4]}, "400 °C": {"r²SCAN": -21.5, "r²SCAN+rVV10": -21.4, "PBEsol": -19.3, "HSE06": -21.7, "DD-PBE0": -21.6, "r²SCAN's_slowest_and_fastest_cells": [-23.1, -19.9]}}, "by_cell": {"cell 1": {"search": "6 paths that a learned potential proposed, 456 pulls (189 of them drawing together atoms of the film that had lost a bond) and 14 bands met 244 sites and 60 converged saddles, in 24,384 force calls, of which the last 7,377 gained little or nothing.", "barrier_eV": {"r²SCAN": 4.82, "r²SCAN+rVV10": 4.85, "PBEsol": 4.55, "HSE06": 4.75, "DD-PBE0": 4.75}, "r²SCAN": {"lowest_site": {"film's_bonds_changed": {"broken": {"Si–N": 6, "Si–H": 1, "Si–C": 2}, "made": {"Si–N": 3, "Si–Si": 2, "Si–C": 1, "C–H": 1}}, "neighbours_Å": "N 2.00, N 2.14, N 2.22, N 2.25, C 2.42, N 2.65", "cell's_moment_μB": 0, "film's_strain_energy_eV": 2.43, "atoms_within_3.6_Å_of_the_guest_xyz": "N 1.68 -1.01 0.39; N -1.37 0.24 1.62; N 1.03 1.01 -1.68; N -0.69 -2.11 0.32; C -1.57 -0.14 -1.83; N 2.01 1.52 0.81; Si -0.47 1.46 -2.18; Si 0.92 -2.51 0.37; Si -1.80 -1.89 -0.86; Si 2.30 -0.03 1.59; Si -0.31 0.61 2.86; Si 2.20 1.91 -0.92; Si -2.97 -0.07 1.10; H -0.07 3.08 1.11; N 1.36 -0.12 3.02; H 1.90 2.34 1.41; N -1.03 2.91 -1.34; H 2.87 -0.96 -1.51; H -0.05 2.06 2.78; N -3.27 -1.48 -0.07"}, "highest_top": {"distance_from_the_lowest_site_Å": 7.1, "film's_bonds_changed_since_then": {"broken": {"Si–N": 5, "Si–Si": 2, "C–H": 1}, "made": {"Si–Si": 1, "Si–N": 7, "Si–H": 1, "Si–C": 1}}, "neighbours_Å": "H 1.90, N 2.06, C 2.28, N 2.36, H 2.43, N 2.47, N 2.95", "guest's_Bader_charge_e": 1.86, "cell's_moment_μB": 0, "lowest_empty_level": {"over_the_film's_valence_edge_eV": 1.72, "share_on_the_guest": 0.54}, "film's_strain_energy_eV": 4.33, "atoms_within_3.6_Å_of_the_guest_xyz": "H 1.19 -0.51 -1.39; N -1.73 -0.90 -0.67; C -1.51 1.57 0.66; N 0.03 1.89 -1.42; C 0.56 -1.03 -2.13; H 1.27 -1.26 1.65; N -1.33 -0.94 1.85; Si -2.39 -0.15 0.71; H 0.51 -2.05 -1.79; Si 0.05 2.32 1.59; H -1.22 -1.94 1.69; Si -1.65 2.03 -1.19; Si -1.42 -0.68 -2.48; N 1.16 1.20 2.44; Si 1.37 -0.45 2.92; N 1.39 2.95 0.61; H -2.28 2.07 1.23; N -2.24 0.97 -2.39; Si 0.69 3.34 -0.94; H 0.46 -3.39 -1.09"}, "hops": [{"top_eV": 4.28, "neighbours_at_the_top_Å": "N 2.09, N 2.10, N 2.17, N 2.29, N 2.29, C 2.83, N 3.01", "next_site_eV": 0.81, "neighbours_there_Å": "N 2.10, N 2.13, N 2.29, N 2.32, N 2.46, N 2.68, C 2.71, C 2.77", "guest_moves_Å": 1.7, "film's_largest_move_Å": 3.6, "lesser_sites_passed": 2}, {"top_eV": 3.9, "neighbours_at_the_top_Å": "N 2.17, N 2.21, C 2.27, N 2.31, N 2.41, N 2.41, N 2.46", "next_site_eV": 1.79, "neighbours_there_Å": "N 2.08, N 2.12, C 2.12, N 2.40, C 3.00", "guest_moves_Å": 3.3, "film's_largest_move_Å": 2.6, "lesser_sites_passed": 2}, {"top_eV": 3.46, "neighbours_at_the_top_Å": "N 2.08, N 2.14, C 2.19, N 2.36, H 2.49, C 2.70", "next_site_eV": 1.62, "neighbours_there_Å": "N 2.03, C 2.26, H 2.30, C 2.33, N 2.35, H 2.39, N 2.51, Si 2.68", "guest_moves_Å": 0.6, "film's_largest_move_Å": 2.2, "lesser_sites_passed": 9}, {"top_eV": 4.82, "neighbours_at_the_top_Å": "H 1.90, N 2.06, C 2.28, N 2.36, H 2.43, N 2.47, N 2.95", "next_site_eV": 2.05, "neighbours_there_Å": "H 1.84, N 1.95, H 2.15, N 2.33, C 2.50, Si 2.85", "guest_moves_Å": 6.1, "film's_largest_move_Å": 1.6, "lesser_sites_passed": 9}, {"top_eV": 4.69, "neighbours_at_the_top_Å": "H 1.78, H 1.92, N 2.19, N 2.25, N 2.86, C 2.96", "next_site_eV": 2.09, "neighbours_there_Å": "H 1.88, H 2.05, N 2.19, N 2.20, N 2.35, N 2.58, C 2.81", "guest_moves_Å": 2.8, "film's_largest_move_Å": 1.7, "lesser_sites_passed": 1}, {"top_eV": 4.4, "neighbours_at_the_top_Å": "H 1.85, H 2.10, N 2.20, N 2.26, C 2.40, H 2.40, C 2.43", "next_site_eV": 3.45, "neighbours_there_Å": "H 2.00, H 2.08, H 2.18, C 2.19, C 2.29, N 2.35", "guest_moves_Å": 3.0, "film's_largest_move_Å": 2.7, "lesser_sites_passed": 1}], "film's_bonds_changed_at_the_end": {"broken": {"Si–N": 6, "Si–Si": 2, "Si–C": 4, "Si–H": 1, "C–H": 1}, "made": {"Si–Si": 1, "Si–N": 9, "Si–H": 2, "Si–C": 1}}, "lasting_change_in_the_film_eV": -0.3}}, "cell 2": {"search": "3 paths that a learned potential proposed, 469 pulls (154 of them drawing together atoms of the film that had lost a bond) and 14 bands met 228 sites and 40 converged saddles, in 19,753 force calls, of which the last 7,382 gained little or nothing.", "barrier_eV": {"r²SCAN": 4.4, "r²SCAN+rVV10": 4.34, "PBEsol": 4.08, "HSE06": 4.5, "DD-PBE0": 4.49}, "r²SCAN": {"lowest_site": {"film's_bonds_changed": {"broken": {"Si–N": 3, "Si–C": 1, "N–H": 1}, "made": {"Si–N": 1, "Si–H": 1}}, "neighbours_Å": "H 1.95, N 2.06, N 2.07, H 2.10, N 2.25, H 2.60", "guest's_Bader_charge_e": 1.89, "cell's_moment_μB": 0, "lowest_empty_level": {"over_the_film's_valence_edge_eV": 1.84, "share_on_the_guest": 0.43}, "film's_strain_energy_eV": 3.69, "atoms_within_3.6_Å_of_the_guest_xyz": "H 0.90 1.10 1.34; N -0.13 -0.19 -2.05; N -1.31 -1.37 0.85; H 0.43 1.89 -0.81; N 1.28 -1.84 -0.14; H -1.83 1.84 -0.11; Si -0.41 -2.62 0.03; Si 0.33 1.46 -2.27; H -0.67 2.39 1.17; Si 0.89 0.39 2.68; C -1.62 2.57 0.67; Si 2.24 -1.75 1.40; Si -1.75 -1.08 2.55; Si -0.05 -1.79 -2.77; C 1.09 -1.52 2.74; H -2.75 0.84 -1.66; C -0.80 0.43 3.20; C 3.14 -0.16 1.30"}, "highest_top": {"distance_from_the_lowest_site_Å": 9.9, "film's_bonds_changed_since_then": {"broken": {"Si–C": 3, "Si–N": 2, "Si–H": 1, "N–H": 1}, "made": {"Si–N": 4, "Si–C": 2, "Si–H": 2, "N–H": 1}}, "neighbours_Å": "N 1.89, H 1.96, C 2.16, H 2.26, C 2.32, N 2.67", "guest's_Bader_charge_e": 1.82, "cell's_moment_μB": 0, "film's_strain_energy_eV": 6.29, "atoms_within_3.6_Å_of_the_guest_xyz": "N 0.45 1.66 -0.79; H 0.96 0.59 1.61; C -1.74 -1.19 -0.44; H 0.86 -1.97 -0.67; C 1.77 -1.48 -0.27; Si 1.77 -0.67 1.57; N 0.29 -1.75 2.01; Si -1.48 -1.75 1.55; Si -2.70 0.36 -0.85; Si 1.22 1.44 -2.32; Si -0.68 2.68 -1.50; N -2.78 1.47 0.50; N -0.72 2.37 2.03; N 2.71 0.85 -1.71; Si -1.65 -1.96 -2.18; C -1.86 1.56 -2.37; N 0.43 0.18 -3.37; Si -2.23 1.44 2.14; Si 2.98 -0.83 -1.53; C -2.21 -0.37 2.65; N 3.29 0.11 1.16; H 2.12 2.26 1.74"}, "hops": [{"top_eV": 4.36, "neighbours_at_the_top_Å": "N 1.97, H 2.15, N 2.25, H 2.43", "next_site_eV": 2.7, "neighbours_there_Å": "N 2.00, C 2.14, H 2.20, H 2.30, H 2.36, N 2.40", "guest_moves_Å": 3.8, "film's_largest_move_Å": 1.7, "lesser_sites_passed": 1}, {"top_eV": 4.23, "neighbours_at_the_top_Å": "H 1.95, H 2.02, N 2.11, N 2.45, C 2.56", "next_site_eV": 2.97, "neighbours_there_Å": "H 1.82, H 2.12, C 2.30, N 2.31, N 2.35, H 2.52", "guest_moves_Å": 3.0, "film's_largest_move_Å": 2.3, "lesser_sites_passed": 3}, {"top_eV": 4.22, "neighbours_at_the_top_Å": "H 1.91, C 2.03, H 2.11, N 2.46, H 2.50, N 2.52, Si 2.84", "next_site_eV": 2.92, "neighbours_there_Å": "H 2.09, C 2.17, N 2.39, H 2.46, N 2.52, Si 2.72", "guest_moves_Å": 0.4, "film's_largest_move_Å": 2.5}, {"top_eV": 4.13, "neighbours_at_the_top_Å": "H 1.80, H 2.07, C 2.21, N 2.34, H 2.52", "next_site_eV": 1.3, "neighbours_there_Å": "H 1.85, N 2.05, N 2.25, H 2.35, N 2.42, N 2.71, N 2.91", "guest_moves_Å": 2.8, "film's_largest_move_Å": 2.7, "lesser_sites_passed": 4}, {"top_eV": 3.28, "neighbours_at_the_top_Å": "H 1.77, N 2.12, N 2.12, N 2.25, N 2.28", "next_site_eV": 1.88, "neighbours_there_Å": "H 1.80, N 2.03, N 2.10, N 2.20, N 2.27", "guest_moves_Å": 1.2, "film's_largest_move_Å": 3.3, "lesser_sites_passed": 1}, {"top_eV": 4.4, "neighbours_at_the_top_Å": "N 1.89, H 1.96, C 2.16, H 2.26, C 2.32, N 2.67", "next_site_eV": 3.46, "neighbours_there_Å": "N 1.97, H 2.07, C 2.18, H 2.21, C 2.24, N 2.32, N 2.77, N 2.81, C 2.94", "guest_moves_Å": 3.2, "film's_largest_move_Å": 1.7, "lesser_sites_passed": 2}], "film's_bonds_changed_at_the_end": {"broken": {"Si–C": 3, "Si–N": 2, "Si–H": 1, "N–H": 1}, "made": {"Si–N": 4, "Si–C": 2, "Si–H": 1, "N–H": 1}}, "lasting_change_in_the_film_eV": 0.67}}}, "doubts": ["Some of these results are doubtful; see the notes after them."], "notes_on_the_results": {"doubts": ["At the lowest site in cell 1, the guest binds to or undoes a flaw of the cell's own (N with 2 bonds), which may hold some of the charge, and may be rarer in a real film.", "At the lowest site in cell 2, the guest binds to or undoes a flaw of the cell's own (N with 4 bonds, Si with 5 bonds), which may hold some of the charge, and may be rarer in a real film.", "In cell 2 the guest leaves the film damaged, so a lower way probably exists, which may be a collective one."]}, "run_times": ["further relaxations at one charge, in r²SCAN at the searches' cutoff, in our DFT code, 2 runs (133 atoms): 69 to 78 s each on one H100.", "a stretch of the search for hops, in r²SCAN at the searches' cutoff, in our DFT code, 5 runs (133 atoms): 363 to 2,160 s each on one H100.", "searches for saddles and their ends with a learned potential, and not DFT, 4 runs (133 atoms): 374 to 540 s each on one shared H100.", "saddles from proposed paths, in r²SCAN at the searches' cutoff, in our DFT code, 2 runs (133 atoms): 90 to 210 s each on one H100.", "single points in r²SCAN, with the search for lower states, in our DFT code, 8 runs (132 to 133 atoms): 128 to 864 s each on 8 vCPUs (AMD EPYC 9755).", "single points in r²SCAN, then r²SCAN+rVV10, then PBEsol, with the search for lower states, in our DFT code, 6 runs (133 atoms): 135 to 454 s each on 8 vCPUs (AMD EPYC 9755).", "single points in HSE06, then DD-PBE0, with the search for lower states, in our DFT code, 6 runs (133 atoms): 26 to 37 s each on one H100.", "relaxations of the film with the guest taken out, in r²SCAN at the searches' cutoff, in our DFT code, 2 runs (132 atoms): 324 to 329 s each on 4 vCPUs (AMD EPYC 9755).", "bands that could complete a lower chain, in r²SCAN at the searches' cutoff, in our DFT code, 2 runs (133 atoms): 49 to 52 s each on one H100."]}